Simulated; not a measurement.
{"formula": "CuMgVO4", "space_group": "Cmcm", "property": "band gap under pressure", "method": {"name": "r²SCAN, from cells of slightly less and more volume with the shape and atoms relaxed, at 0 K", "program": "dft", "known_error": "In our tests of r²SCAN on nine mostly stiff crystals without moments, the gap's dE/d ln V was on average 1.0 eV from the measured one and its dE/dP 7 meV per GPa, though a soft crystal's error per GPa can be many times that."}, "notes": ["The remaining notes are on the crystal's structure and ground state.", "r²SCAN binds monovalent Cu in oxides too weakly against divalent Cu and the metal, by about 0.1 eV for each Cu atom in our test against measurement. So it makes Cu₂O unstable against CuO and Cu, though the real one is stable.", "r²SCAN puts Cu's and Ag's filled d levels too high, so such a compound's gap is typically 0.8 to 1.5 eV too narrow, and can close."], "structure": {"cell": {"a": 5.7, "b": 8.624, "c": 6.246}, "sites": [["Cu", "4c", 0, 0.3362, 0.25], ["Mg", "4a", 0, 0, 0], ["V", "4c", 0, 0.6436, 0.25], ["O", "8f", 0, 0.2412, 0.5299], ["O", "8g", 0.2479, 0.0231, 0.25]], "relaxed_in": "r²SCAN", "starting_structure": "a calculated one from the Materials Project"}, "values": {"gap_slope_with_pressure_meV_per_GPa": 12.5, "gap_slope_with_log_volume_eV": -1.62, "least_direct_gap_slope_with_log_volume_eV": -2.04, "hydrostatic_bulk_modulus_GPa": 130}, "ground_state": {"method": "r²SCAN", "program": "dft", "energy_above_hull_meV_per_atom": 19, "band_gap_eV": 1.35, "magnetic_order": "none"}, "notes_on_the_results": {"notes": ["With 2% less and more volume (steps of 0.02 in ln V), and the shape and atoms relaxed, the pressure changes by +2.72 and −2.48 GPa, which is a bulk modulus of 130 GPa. Each 1% of volume changes a by 0.39%, b by 0.29% and c by 0.32%.", "The r²SCAN gap changes by +34 meV when squeezed and by −31 meV when stretched, so dE/d ln V is −1.62 eV and dE/dP is 12.5 meV per GPa.", "The least direct gap changes by +42 meV when squeezed and by −40 meV when stretched, so its dE/d ln V is −2.04 eV and its dE/dP is 15.7 meV per GPa."]}, "run_times": {"this_property": ["r²SCAN relaxation in a fixed cell, 8 runs (14 atoms, 294 k-points): from 6 s (1 step) to 19 s (5 steps) on 16 vCPUs (AMD EPYC), summing to 1.8 min.", "r²SCAN single point with band energies, 3 runs (14 atoms, 60 k-points, bands at 35 k-points): 8 s each on 4 vCPUs (AMD EPYC), summing to 24 s.", "Together these used 30 vCPU-minutes."]}}